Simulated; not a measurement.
{"formula": "CrCuGa2", "space_group": "P4/mmm", "property": "orbital make-up of the electronic states", "method": {"name": "r²SCAN, with Löwdin's projections of the states", "program": "our DFT code", "known_error": "In our tests on 61 crystals, our DFT code and VASP agreed within 0.05 eV on a centre and 1 point on a share nine times in ten, but another choice of orbitals often changes a share by 10 to 60% of itself, and typically moves a centre by 0.1 eV, or by 0.3 for an early metal's d and 0.7 for a metal's p."}, "notes": ["Our DFT code projects the states on free atoms' orbitals, made orthogonal by Löwdin's method, and our own script averages over energy, so counts and shares are approximate.", "A shell's centre is the mean energy of the middle 80% of its filled states, over all its element's atoms, and its marks are the means around their 10% and 90% points. Its count includes its share of the bonds, so a formally empty shell has one too.", "Energies are from the Fermi level, and states are counted down to −12 eV, or −17 for Cr 3d, Ga 4s and Ga 4p. A shell may have gaps between its marks, so its centre is a mean and needn't be a level. Weight in a distant band can pull a mark far out, and the centre too.", "Densities of states are of both spins, and are converged to about 5%, except beside narrow peaks and in dips. Those at the Fermi level are averaged over about 0.1 eV, so beside a steep edge they take in its tail.", "The rest of the states lies in shells that aren't named, such as most elements' outer s, or in no orbital, as between the atoms. Most metals' empty p shells aren't projected on, so their neighbours' counts and shares take in part of that weight.", "The remaining notes are on the crystal's structure and ground state.", "r²SCAN puts the magnetic metals Cr, Fe and Co too low in energy beside many of their compounds, so one that has been made can seem unstable, most of all where that element is among its competing phases.", "r²SCAN can give a metal moments that are too large, or that the real one lacks, and can choose the wrong order."], "caution": "The crystal's structure or ground state is in some doubt; see the notes after the results.", "structure": {"cell": {"a": 3.859, "c": 3.699}, "sites": [["Cr", "1a", 0, 0, 0], ["Cu", "1c", 0.5, 0.5, 0], ["Ga", "2e", 0, 0.5, 0.5]], "relaxed_in": "r²SCAN", "starting_structure": "a calculated one from the Alexandria database"}, "values": {"filled_shells": {"Cr 3d": {"electrons_per_atom": 5.2, "centre_eV": -2.05, "lower_mark_eV": -4.8, "upper_mark_eV": -0.6}, "Cu 3d": {"electrons_per_atom": 9.7, "centre_eV": -3.49, "lower_mark_eV": -4.5, "upper_mark_eV": -2.3}, "Ga 4s": {"electrons_per_atom": 1.1, "centre_eV": -7.21, "lower_mark_eV": -10.5, "upper_mark_eV": -2.3}, "Ga 4p": {"electrons_per_atom": 2.4, "centre_eV": -4.15, "lower_mark_eV": -8.8, "upper_mark_eV": -0.9}}, "states_at_the_fermi_level_per_eV_per_atom": 0.33, "mean_states_per_eV_per_atom_in_ranges_from_the_fermi_level": {"−1.5 to 0 eV": 0.57, "−0.3 to 0 eV": 0.35, "0 to 0.3 eV": 0.28, "0 to 1.5 eV": 0.36}, "shares_at_the_fermi_level_percent": {"Cr 3d": 48, "Ga 4p": 33, "Cu 3d": 8, "Ga 4s": 6, "the rest": 5}, "states_at_the_fermi_level_per_eV_per_atom_of_its_element": {"Cr 3d": 0.64, "Cu 3d": 0.1, "Ga 4s": 0.038, "Ga 4p": 0.22}}, "ground_state": {"method": "r²SCAN", "program": "our DFT code", "energy_above_hull_meV_per_atom": 49, "magnetic_order": "antiferromagnetic"}, "notes_on_the_results": {"notes": ["Within 1.5 eV of the Fermi level the density of states, per eV and atom and averaged over about 0.1 eV, is highest (0.94) at −1.20 eV. Within 1.5 eV of the Fermi level it is lowest (0.26) at +0.25 eV.", "The remaining notes are on the crystal's structure and ground state.", "In its magnetic order, a distortion strains the crystal by up to 0.3%, which is averaged out in the structure that is given."]}, "run_times": {"this_property": ["Our DFT code, r²SCAN single point with density of states (8 atoms, 441 k-points, 2,448-point k-mesh for the density of states, spin-polarised): 19 s on 16 vCPUs (Intel Xeon)."]}}